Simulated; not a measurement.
{"formula": "Ti3Ta2B6", "space_group": "Cmmm", "property": "relaxed structure and formation energy", "method": {"name": "r²SCAN", "program": "dft", "known_error": "On alloys and other crystals with few anions or none in our tests, it missed measured formation enthalpies by 0.05 eV per atom and volumes by 1.5% on average. Its competing phases and elements may have used any of our builds. Put on one zero, their energies agreed within 0.13 meV per atom in nine of ten, but about one magnetic run in fifty ended in another state."}, "notes": ["A learned potential took the relaxation's first steps, and DFT finished it. No distortion of lower symmetry was looked for, except any that an order of spins or orbitals brings, so the crystal may be unstable against one.", "The values with spin–orbit coupling rest on a further run, with no atom moved. All the others leave it out.", "The hull is built from a list of measured and predicted phases of these elements, in the same method. Most of those were relaxed by a learned potential and then loosely by DFT, which in a few left the potential's cell as it was.", "In our tests the cohesive energies of 22 transition metals missed by 0.4 eV per atom on average, and a compound carries its elements' errors in proportion.", "The states at the Fermi level are averaged over about 0.1 eV.", "A label such as Ti1 counts that element's sites, in the structure's order.", "The formation energy is relative to ω-Ti (lower in r²SCAN than its usual form), bcc Ta and α-rhombohedral B.", "Our list of phases has no other structure of this formula, so none was compared."], "structure": {"cell": {"a": 3.067, "b": 22.471, "c": 3.267}, "sites": [["Ti", "2a", 0, 0, 0], ["Ti", "4i", 0, 0.3873, 0], ["Ta", "4j", 0, 0.1926, 0.5], ["B", "4i", 0, 0.2726, 0], ["B", "4j", 0, 0.0802, 0.5], ["B", "4j", 0, 0.461, 0.5]], "relaxed_in": "r²SCAN", "before_relaxation": {"source": "a calculated one from the Open Quantum Materials Database", "space_group": "Cmmm", "cell": {"a": 3.072, "b": 22.523, "c": 3.274}, "sites": [["Ti", "2a", 0, 0, 0], ["Ti", "4i", 0, 0.3874, 0], ["Ta", "4j", 0, 0.1922, 0.5], ["B", "4i", 0, 0.2724, 0], ["B", "4j", 0, 0.0801, 0.5], ["B", "4j", 0, 0.4611, 0.5]]}}, "values": {"formation_energy_eV_per_atom": -0.965, "energy_above_hull_meV_per_atom": 2, "cohesive_energy_eV_per_atom": 7.07, "band_gap_eV": 0.0, "states_at_fermi_level_per_eV_per_atom": 0.28, "unenhanced_sommerfeld_coefficient_mJ_per_K2_per_mol_of_atoms": 0.66, "density_g_per_cm3": 8.41, "volume_Å3_per_atom": 10.23, "magnetic_order": "none", "formation_energy_with_spin_orbit_eV_per_atom": -0.965, "band_gap_with_spin_orbit_eV": 0.0, "states_at_fermi_level_with_spin_orbit_per_eV_per_atom": 0.28, "dimensions_of_bonding": 3, "is_polar": false, "nearest_neighbours_Å": {"B–B": 1.75, "Ti–B": 2.33, "Ta–B": 2.37}, "neighbours": {"Ti1": "12 B (8 at 2.41 and 4 at 2.43 Å) and 8 Ti (4 at 2.96, 2 at 3.07 and 2 at 3.27 Å)", "Ti2": "7 B (2 at 2.33, 4 at 2.36 and 1 at 2.58 Å), 4 Ta at 2.87 Å and 6 Ti (2 at 2.96, 2 at 3.07 and 2 at 3.27 Å)", "Ta": "7 B (4 at 2.37, 2 at 2.43 and 1 at 2.52 Å), 4 Ti at 2.87 Å and 6 Ta (2 at 3.00, 2 at 3.07 and 2 at 3.27 Å)", "B1": "2 B at 1.84 Å (113° apart), 6 Ta (4 at 2.37 and 2 at 2.43 Å) and 1 Ti at 2.58 Å", "B2": "2 B at 1.79 Å (118° apart), 6 Ti (4 at 2.36 and 2 at 2.43 Å) and 1 Ta at 2.52 Å", "B3": "3 B (1 at 1.75 and 2 at 1.79 Å) and 6 Ti (2 at 2.33 and 4 at 2.41 Å)"}, "lowest_mixture_of_other_formulas": [{"formula": "TiTaB2", "space_group": "Amm2", "share_of_atoms": 0.727, "formation_energy_eV_per_atom": -0.912, "structure_is_by_analogy": true}, {"formula": "TiB2", "space_group": "P6/mmm", "share_of_atoms": 0.273, "formation_energy_eV_per_atom": -1.115, "structure_is_from": "the Materials Project"}], "energy_above_that_mixture_meV_per_atom": 2}, "notes_on_the_results": {"notes": ["The relaxed crystal is itself among the listed phases, one from OQMD.", "No lower state came from starting with parallel spins."]}, "run_times": {"relaxation_and_ground_state": ["The learned potential PET-MAD, first guess at the structure, which DFT may not use (11 atoms): 17 s on 4 vCPUs (AMD EPYC).", "r²SCAN single point, 5 runs (11 atoms): from 8 s (100 k-points, spin-polarised) to 17 s (432 k-points, spin-polarised, light settings) on 4 vCPUs (Intel Xeon), summing to 62 s.", "r²SCAN relaxation (11 atoms, 495 k-points, 7 steps): 36 s on 4 vCPUs (Intel Xeon 6975P-C).", "r²SCAN single point with band energies (11 atoms, 560 k-points, bands at 429 k-points): 12 s on 4 vCPUs (AMD EPYC 9R45).", "r²SCAN single point with density of states (11 atoms, 200 k-points, 1,600-point k-mesh for the density of states): 18 s on 4 vCPUs (Intel Xeon 6975P-C).", "r²SCAN+SOC single point with density of states (11 atoms, 200 k-points, 1,600-point k-mesh for the density of states): 3 s on one H100 GPU.", "Together these used 9.7 vCPU-minutes and 3 s of an H100."]}}